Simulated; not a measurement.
{"formula": "Ca3Cd3CoO8", "space_group": "R-3m", "property": "band gap", "method": {"name": "HSE06, without phonons or spin–orbit coupling", "program": "dft", "known_error": "In our tests on 44 magnetic insulators of 3d metals, HSE06 missed the measured gap, mostly an edge of absorption, by 0.7 eV on average, and was usually too wide."}, "notes": ["Whether the gap is direct is judged in the zone of the magnetic cell, which is twice as large as the crystal's primitive cell and folds its bands.", "Excitations within a partly filled d shell can absorb light far below this gap.", "The remaining notes are on the crystal's structure and ground state.", "r²SCAN+U can choose the wrong magnetic order, or give one to a crystal that really has none."], "structure": {"cell": {"a": 6.603, "c": 15.938}, "sites": [["Ca", "9d", 0.5, 0, 0.5], ["Cd", "9e", 0.5, 0, 0], ["Co", "3a", 0, 0, 0], ["O", "6c", 0, 0, 0.2492], ["O", "18h", 0.1394, 0.8606, 0.0694]], "relaxed_in": "r²SCAN+U (U = 2.3 eV on Co)", "starting_structure": "a calculated one from the Alexandria database"}, "values": {"band_gap_eV": 2.63, "gap_type": "indirect", "least_direct_gap_eV": 2.98, "sizes_of_the_largest_moments_within_atomic_spheres_μB": {"Co": 1.17}}, "ground_state": {"method": "r²SCAN+U", "program": "dft", "energy_above_hull_meV_per_atom": 55, "band_gap_eV": 1.49, "magnetic_order": "antiferromagnetic"}, "run_times": {"this_property": ["HSE06 single point with band energies (30 atoms, 24 k-points, bands at 6 k-points, spin-polarised): 1.8 min on 16 vCPUs (AMD EPYC)."]}}